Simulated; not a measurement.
{"formula": "BaLa2Se4", "space_group": "Cmcm", "property": "electric field gradients and quadrupole couplings", "method": {"name": "r²SCAN+rVV10", "program": "dft", "known_error": "In our tests on 74 crystals, 83 quadrupole couplings of various elements lay typically 10% from the measured ones, and within 25% four times in five, though small ones can be far off."}, "notes": ["The gradients are for atoms at rest. Vzz is the tensor's principal value of largest size. A coupling is the size of eQVzz/h, for the isotope's tabulated quadrupole moment Q (Stone, IAEA, INDC(NDS)-0833, 2021). A site's number counts its element's sites in the structure's order.", "The remaining notes are on the crystal's structure and ground state.", "The gap in r²SCAN+rVV10 is typically 20 to 30% too narrow, by our tests."], "caution": "The crystal's structure or ground state is in some doubt; see the notes after the results.", "structure": {"cell": {"a": 4.364, "b": 14.355, "c": 14.494}, "sites": [["Ba", "4c", 0, 0.1124, 0.25], ["La", "8f", 0, 0.3661, 0.0686], ["Se", "4a", 0, 0, 0], ["Se", "4c", 0, 0.4511, 0.25], ["Se", "8f", 0, 0.2688, 0.616]], "relaxed_in": "r²SCAN+rVV10", "starting_structure": "a calculated one from the Alexandria database"}, "values": {"sites": {"Ba": {"Vzz_1e21_V_per_m2": 7.6, "asymmetry": 0.32, "isotope": "137Ba", "quadrupole_coupling_size_MHz": 43.4, "highest_NQR_line_MHz": 22.0}, "La": {"Vzz_1e21_V_per_m2": -6.28, "asymmetry": 0.49, "Vzz_axis": "towards a neighbouring Se", "isotope": "139La", "quadrupole_coupling_size_MHz": 31.3, "highest_NQR_line_MHz": 6.53}, "Se1": {"Vzz_1e21_V_per_m2": -1.95, "asymmetry": 0.42}, "Se2": {"Vzz_1e21_V_per_m2": 2.78, "asymmetry": 0.32}, "Se3": {"Vzz_1e21_V_per_m2": -3.86, "asymmetry": 0.21}}}, "ground_state": {"method": "r²SCAN+rVV10", "program": "dft", "energy_above_hull_meV_per_atom": 39, "magnetic_order": "none"}, "notes_on_the_results": {"notes": ["The remaining notes are on the crystal's structure and ground state.", "The crystal lies 39 meV per atom above another structure of this formula, one from the Materials Project in space group I-42d."]}, "run_times": {"this_property": ["r²SCAN+rVV10 single point with electric field gradients (14 atoms, 80 k-points): 33 s on 4 vCPUs (AMD EPYC)."]}}